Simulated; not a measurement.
{"formula": "MgNbRhZn", "space_group": "F-43m", "property": "band gap", "method": {"name": "HSE06, without phonons or spin–orbit coupling", "program": "dft", "known_error": "In our tests HSE06 closed several narrow gaps, of up to 0.3 eV, and an optical one of 0.75 eV. A zero can also be false where the real crystal has a lower symmetry."}, "caution": "The crystal's structure or ground state is in some doubt; see the notes after the results.", "values": {"band_gap_eV": 0.0}, "structure": {"cell": {"a": 6.295}, "sites": [["Mg", "4a", 0, 0, 0], ["Nb", "4b", 0.5, 0.5, 0.5], ["Rh", "4c", 0.25, 0.25, 0.25], ["Zn", "4d", 0.75, 0.75, 0.75]], "relaxed_in": "r²SCAN", "starting_structure": "a calculated one from the Open Quantum Materials Database"}, "ground_state": {"method": "r²SCAN", "program": "dft", "energy_above_hull_meV_per_atom": 87, "band_gap_eV": 0.0, "magnetic_order": "none"}, "notes_on_the_results": {"notes": ["The valence and conduction bands overlap, by at least 0.06 eV.", "The remaining notes are on the crystal's structure and ground state.", "The ground state's bands, in r²SCAN, touch or overlap only slightly, and that functional can close a real gap."]}, "run_times": {"this_property": ["HSE06 single point with band energies (4 atoms, 6×6×6 k-mesh, bands at 1 k-point): 10 s on 16 vCPUs (AMD EPYC)."]}}